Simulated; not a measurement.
{"title": "SiCl₂(g) → SiCl₂*, at a bare C atom on otherwise H-covered 4H-SiC(000-1)", "sort": "addition to dangling bonds", "process": "epitaxy on 4H-SiC from the vapour, or its doping, pretreatment or contamination", "equation": "SiCl₂(g) → SiCl₂*", "surface": "H-covered 4H-SiC(000-1): the face that ends in C. Each dangling bond bears H, except at the reacting site. The site is two neighbouring top atoms (C and C), of which the first bears nothing and the second H. The step takes place at the first of those two atoms. What it costs to uncover a site isn't counted. In the equation, * marks a group on the surface.", "molecules": ["dichlorosilylene"], "series": [{"series": "addition to dangling bonds, as the reaction changes (crystal: 4H-SiC; face: (000-1); cover of the other sites: H; other atom's group: H; at a bare C atom)", "what_changes": "the reaction", "here": "SiCl₂(g) → SiCl₂*"}, {"series": "addition to dangling bonds, as the face changes (reaction: SiCl₂(g) → SiCl₂*; crystal: 4H-SiC; cover of the other sites: H; other atom's group: H)", "what_changes": "the face", "here": "(000-1), at a bare C atom"}], "method": {"slab": "The slab has 8 atomic layers, and was built at the bulk's r²SCAN+rVV10 lattice constants. Its lowest two layers are held, as is the underside's ending of H. The top's reconstruction and cover were chosen, and weren't tested against others. For this record DFT relaxed all but the 36 held atoms of the slab's 119 (Si₄₈C₄₈H₂₃), in a periodic cell of 10.65 by 10.65 Å at 120° (0.98 nm²) that is 27.5 Å high.", "dft": "Plane-wave PAW DFT in our DFT code, with a cutoff of 510 eV (around which the plane waves fade out), a 2×2 mesh of k-points shifted from Γ by 0.5 and 0.5 of a step, Gaussian smearing of 0.02 eV and a dipole correction. Each gas is one molecule in a box, at the same cutoff. Structures were converged on r²SCAN+rVV10's own forces, to 0.03 eV/Å unless a doubt says otherwise, by our optimiser, in which a learned potential only chooses the next point. Each energy is then a single point with a search for lower electronic states, magnetic ones included. The values in HSE06-D3(BJ), rev-vdW-DF2, RPBE and ωB97M-V are such single points on r²SCAN+rVV10's structures, and not those methods' own minima or saddles. RPBE has no dispersion term, so can put a state that dispersion binds, as it does a large adsorbed molecule, far too high.", "search": "Paths were searched with the potential PET-MAD (PET-MAD-S 1.6, learned from r²SCAN without spin), with D3(BJ) added. From 1 choice of reacting atoms it relaxed 80 poses with the bonds half made, tried to climb from 13 of them to saddles, and drove the bonds from 10 other starts, and found 10 paths, repeats included. One of the lowest paths was then tried in DFT. A lower path, or another reaction altogether, may exist. Any barrier between the gas and the path's start wasn't searched for in DFT.", "clusters": "A value “on a cluster” is the slab's in ωB97M-V, plus the named method's less ωB97M-V's on CH9Cl2Si4, which is cut from each structure around the reacting atoms, with H on its 9 cut bonds. A gas is its own cluster. Those runs are our DFT code's, all-electron and scalar-relativistic, with the functionals in x2c-TZVPPall with added diffuse functions, and with no counterpoise correction. CCSD(T) is on restricted Hartree–Fock orbitals, with a frozen core and frozen natural orbitals, in x2c-TZVPPall, and MP2 adds the step to x2c-QZVPPall with diffuse functions, without extrapolating. Whatever the cluster leaves out, such as most of a molecule's binding by dispersion, stays the hybrid's. As a test of the cut, the change from r²SCAN+rVV10 to ωB97M-V in the reaction energy differs by 0.12 eV between cluster and slab, or 5% of that value.", "zero_point_terms": "They are harmonic, from the vibrations of 7 atoms at and around the reacting bonds, with all the others held. Each is for r²SCAN+rVV10's own states, and needn't suit a method whose value is between others."}, "known_errors": ["This sort of step missed our check against measurements. Against the measured activation energy of acetylene's sticking on Si(001), with zero-point terms added and the lowest of our mechanisms, r²SCAN+rVV10 was 0.50 eV too low (311% of its size). On the same structures the error was 0.48 eV (302%) in HSE06-D3(BJ), 0.41 eV (255%) in rev-vdW-DF2, 0.01 eV (6%) in RPBE. An apparent activation energy of sticking is only a rough measure of the saddle's energy from the gas.", "In 94 random steps of this kind, a second search with two to four times the tries found a path more than 0.1 eV lower, or one with no barrier, in 6, where barriers averaged 1.0 eV. Six slower ones hadn't ended, and neither search can find a mechanism that wasn't among its routes.", "On our structures, mostly of non-metals, VASP's single points repeated 133 of r²SCAN+rVV10's barriers to 0.008 eV on average (1% of their mean size), and 159 reaction energies to 0.012 eV (1%). A finer k-mesh moved such values by under 0.01 eV on average (under 1%), and by 0.17 eV at most.", "Energies are electronic ones, extrapolated to no smearing, with no zero-point, thermal or entropy terms and no spin–orbit coupling. They hold for this slab and coverage, and the slab's size wasn't varied for this case."], "reacting_bonds": {"site_and_mechanism": "one Si atom bonds to the bare site", "bonds_to_form": ["Si120–C6"]}, "outcome": "No barrier was found along this path. DFT followed it downhill to the reacted state. It starts 0.32 eV below the reactants apart, with the gas's nearest atom 3.4 Å from one of the surface's.", "values": [{"quantity": "barrier from the path's start to its end", "definition": "No saddle was found, in r²SCAN+rVV10. The other methods didn't test that.", "eV": {"r²SCAN+rVV10": 0.0}}, {"quantity": "reaction energy", "definition": "The energy of the path's end less that of the reactants apart. It's negative where the step releases energy. The product is the minimum in which this path ends, and may not be the lowest.", "eV": {"r²SCAN+rVV10": -2.59, "CCSD(T) on a cluster": -2.6, "HSE06-D3(BJ)": -2.82, "rev-vdW-DF2": -2.31, "RPBE": -1.48, "ωB97M-V": -2.47}, "agreement": "The slab's 4 methods with dispersion agree on the sign, and span 0.51 eV, or 20% of r²SCAN+rVV10's value. RPBE, without dispersion, has the same sign as r²SCAN+rVV10.", "zero_point_term_to_add_eV": {"r²SCAN+rVV10": 0.06}}], "states": {"about": "All of these are r²SCAN+rVV10's, unless a key names another method. An atom's number is its place in the cell, and a bonded neighbour is any atom within about 1.3 times the sum of the covalent radii, which at a saddle can be a mere contact. Energies count from the surface before the step, with any arriving gas far away. Atoms' moments are Hirshfeld's. A slab's gap and edges are those of the whole thin slab at its k-points, surface states and underside included, so they aren't the material's own. Those points omit Γ, so they can overstate even the slab's gap, and serve only to compare states. Where a molecule has no bound empty level, its LUMO is a state of its box. The dipole is the whole cell's, and is positive where its positive end is on top.", "in_order": [{"state": "the surface before the step", "is": "a minimum", "bonded_neighbours_Å": {"C6": "Si16 1.84, Si17 1.84, Si20 1.84"}, "bader_charges_e": {"C6": -2.32}, "moments_muB": {"cell": 1.0, "C6": 0.59}, "gap_eV": {"r²SCAN+rVV10": 1.3, "HSE06-D3(BJ)": 1.94}, "band_edges_from_the_vacuum_eV": {"r²SCAN+rVV10": {"highest_filled": -4.27, "lowest_empty": -2.98}, "HSE06-D3(BJ)": {"highest_filled": -4.64, "lowest_empty": -2.7}}, "dipole_e_Å": 1.06}, {"state": "the arriving gas", "is": "a molecule of SiCl₂", "bonded_neighbours_Å": {"Si120": "Cl121 2.08, Cl122 2.08"}, "bader_charges_e": {"Si120": 1.51}, "homo_lumo_gap_eV": {"r²SCAN+rVV10": 3.3, "HSE06-D3(BJ)": 4.12}}, {"state": "the path's start", "is": "no minimum, but the point from which DFT's free relaxation began, as the potential's search placed it", "energy_eV": -0.32, "lengths_Å": {"Si120–C6": 3.77}}, {"state": "the path's end", "is": "a minimum", "energy_eV": -2.59, "lengths_Å": {"Si120–C6": 1.85}, "bonded_neighbours_Å": {"C6": "Si120 1.85, Si16 1.91, Si17 1.92, Si20 1.92", "Si120": "C6 1.85, Cl121 2.09, Cl122 2.09"}, "bader_charges_e": {"C6": -2.83, "Si120": 2.16, "sum over the atoms from the gas": 0.61}, "moments_muB": {"cell": 1.0, "Si120": 0.6}, "gap_eV": {"r²SCAN+rVV10": 1.93, "HSE06-D3(BJ)": 2.38}, "dipole_e_Å": 0.64}]}, "structures": {"about": "Positions in Å of the reacting groups and the atoms that hold them, with the vacuum along +z. The slab is periodic in its plane, so two bonded atoms may be printed a cell apart. The minima and saddles are r²SCAN+rVV10's.", "the path's start": "C6 3.55 3.07 15.51; Si16 4.45 1.52 15.06; Si17 1.76 3.07 15.06; Si20 4.45 4.62 15.06; Si120 3.58 3.20 19.28; Cl121 2.54 1.80 20.43; Cl122 5.54 2.79 19.88", "the path's end": "C6 3.55 3.07 15.75; Si16 4.45 1.52 15.08; Si17 1.76 3.07 15.06; Si20 4.45 4.62 15.06; Si120 3.46 3.25 17.59; Cl121 2.46 1.73 18.62; Cl122 5.27 3.29 18.62"}, "run_times": ["relaxations with the learned potential PET-MAD and D3(BJ) (119 atoms): 30 s on 8 vCPUs (Intel Xeon).", "search for the step's paths with the learned potential PET-MAD and D3(BJ) (122 atoms): 320 s on 16 vCPUs (Intel Xeon).", "r²SCAN+rVV10 relaxation in our DFT code, with the learned potential PET-MAD choosing the steps (119 atoms): 146 s on 16 vCPUs (AMD EPYC).", "r²SCAN+rVV10 single point in our DFT code, with a search for lower electronic states, 3 runs (119 to 122 atoms): 122 to 239 s each on 16 vCPUs (AMD EPYC).", "r²SCAN+rVV10 relaxation of a molecule in our DFT code, with the learned potential PET-MAD choosing the steps (3 atoms): 15 s on 8 vCPUs (AMD EPYC).", "r²SCAN+rVV10 single point of a molecule in our DFT code, with a search for lower electronic states (3 atoms): 24 s on 8 vCPUs (AMD EPYC).", "r²SCAN+rVV10 search for saddles and their ends in our DFT code, with the learned potential PET-MAD choosing the steps (122 atoms): 506 s on 16 vCPUs (AMD EPYC).", "rev-vdW-DF2 single point of a molecule in our DFT code, with a search for lower electronic states (3 atoms): 11 s on 8 vCPUs (AMD EPYC).", "RPBE single point of a molecule in our DFT code, with a search for lower electronic states (3 atoms): 6 s on 8 vCPUs (AMD EPYC).", "HSE06-D3(BJ) single point of a molecule in our DFT code, with a search for lower electronic states (3 atoms): 16 s on 8 vCPUs (AMD EPYC).", "ωB97M-V single point of a molecule in our DFT code, with a search for lower electronic states (3 atoms): 31 s on 8 vCPUs (AMD EPYC).", "rev-vdW-DF2 single point in our DFT code, with a search for lower electronic states, 2 runs (119 to 122 atoms): 61 to 116 s each on 16 vCPUs (AMD EPYC).", "RPBE single point in our DFT code, with a search for lower electronic states, 2 runs (119 to 122 atoms): 47 to 54 s each on 16 vCPUs (AMD EPYC).", "HSE06-D3(BJ) single point in our DFT code, with a search for lower electronic states, 2 runs (119 to 122 atoms): 14 to 15 s each on one H200.", "ωB97M-V single point in our DFT code, with a search for lower electronic states, 2 runs (119 to 122 atoms): 37 to 47 s each on one H200.", "r²SCAN+rVV10 force constants by finite differences in our DFT code, 2 runs (119 to 122 atoms): 424 to 583 s each on 16 vCPUs (AMD EPYC).", "r²SCAN+rVV10 force constants by finite differences in our DFT code (3 atoms): 42 s on 8 vCPUs (AMD EPYC).", "single points of a molecule or a capped cluster in HSE06-D3(BJ), ωB97M-V, r²SCAN+rVV10, in a triple-zeta basis, in our DFT code, 3 runs (3 to 16 atoms): 6 to 28 s each on 8 vCPUs (AMD EPYC, Intel Xeon).", "CCSD(T) of a molecule or a capped cluster in a triple-zeta basis, with MP2 in a quadruple-zeta one, in our DFT code, 2 runs (3 to 13 atoms): 19 to 229 s each on 8 vCPUs (Intel Xeon).", "CCSD(T) of a molecule or a capped cluster in a triple-zeta basis, with MP2 in a quadruple-zeta one, in our DFT code (16 atoms): 131 s on 16 vCPUs (AMD EPYC)."]}